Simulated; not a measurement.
{"formula": "UHfTe4", "space_group": "P2/m", "property": "magnetic ground state among collinear orders", "method": {"name": "r²SCAN+rVV10", "program": "dft", "known_error": "On compounds of Ce, Yb and the actinides in our tests, it told rightly whether a magnet has a net moment or is an antiferromagnet in 29 of 41, and gave moments to 30 of 43 that have no magnetic order. Its competing phases and elements may have used any of our builds. Put on one zero, their energies agreed within 0.13 meV per atom in nine of ten, but about one magnetic run in fifty ended in another state."}, "notes": ["The moments are spins alone, and a site's is that within a sphere whose radius is about 0.4 of its atom's shortest bond.", "A label such as Te1 counts that element's sites, in the structure's order.", "The values with spin–orbit coupling rest on a further run, with no atom moved and the spins started along c. All the others leave it out. A small change in an actinide's spin doesn't show that the coupling matters little.", "A partly filled 5f shell has several states in r²SCAN, and a calculation can end in one that is up to 0.1 eV per atom above the lowest, with another gap and another ranking of the magnetic orders. In our tests, r²SCAN's volumes for metals with moments on uranium ran from 4% too small to 7% too large.", "The moments on uranium are the spins alone, without the orbital moment, which opposes the spin and is usually as large or larger. The real moments on uranium, and their order, may be quite different, and in many such metals they vanish.", "DFT can miss strong correlation in the 5f bands of uranium, so the real states at the Fermi level may be quite different.", "r²SCAN+rVV10 can give a metal moments that are too large, or that the real one lacks, and can choose the wrong order."], "caution": "Some of these results are doubtful; see the notes after them.", "values": {"magnetic_order": "antiferromagnetic", "kind_of_order_is_decided_in_this_method": false, "net_moment_μB_per_formula_unit": 0.0, "site_moments_μB": {"U": [2.19, -2.19], "Te1": [0.05, -0.05], "Te2": [0.08, -0.08]}, "with_spin_orbit": {"sizes_of_spin_moments_μB": {"U": 2.04}}, "without_it_on_the_same_k_points": {"sizes_of_spin_moments_μB": {"U": 2.19}}, "list_of_orders": [{"order": "the ground state's order (spins opposed in none of the U–U pairs at 4.16 Å, all at 6.76 Å and none at 7.24 Å)", "energy_meV_per_magnetic_atom": -3.4}, {"order": "spins opposed in none of the U–U pairs at 4.16 Å, half at 6.76 Å and none at 7.24 Å", "energy_meV_per_magnetic_atom": -1.8}, {"order": "parallel spins", "energy_meV_per_magnetic_atom": 0}, {"order": "spins opposed in none of the U–U pairs at 4.16 Å, all at 6.76 Å and all at 7.24 Å", "energy_meV_per_magnetic_atom": 5.3}, {"order": "spins opposed in all of the U–U pairs at 4.16 Å, all at 6.76 Å and none at 7.24 Å", "energy_meV_per_magnetic_atom": 63}]}, "structure": {"cell": {"a": 6.756, "b": 4.156, "c": 7.242, "beta": 90.61}, "sites": [["U", "1a", 0, 0, 0], ["Hf", "1f", 0, 0.5, 0.5], ["Te", "2m", 0.2537, 0, 0.3492], ["Te", "2n", 0.2627, 0.5, 0.8168]], "relaxed_in": "r²SCAN+rVV10", "starting_structure": "a calculated one from the Alexandria database"}, "ground_state": {"method": "r²SCAN+rVV10", "program": "dft", "energy_above_hull_meV_per_atom": 80}, "notes_on_the_results": {"notes": ["By their coarse meshes of k-points, the list's energies can be several meV off.", "The magnetic order is undecided, since the lowest states are too close to rank with confidence. One of them has a net moment of 2.0 μB per formula unit, and the values are for another. Spins are parallel out to 4.16 Å, and opposed in all of the U–U pairs at 6.76 Å and in none at 7.24 Å. The spins form alternating (100) layers, 6.8 Å apart.", "This is the lowest state found from 11 collinear starts. The list's distances and energies, per U, are from rougher runs with fewer k-points, on the structure relaxed from parallel spins. With the two compared states relaxed and with the full k-points, this state lies 3.1 meV per U below parallel spins. The list leaves out further states, from +9.9 up."]}}